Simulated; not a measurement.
{"formula": "LaCoSi", "space_group": "P4/nmm", "property": "magnetic moments under pressure", "method": {"name": "r²SCAN+rVV10, from cells of slightly less and more volume with the shape and atoms relaxed, at 0 K", "program": "dft", "known_error": "In our tests of r²SCAN on three strongly magnetic metals, the net moment's fall with pressure was within 12% of the measured one in two of them, but three times too small in YFe₂, and in 29 crystals whose d ln m/d ln V was 1 or more, another meta-GGA found no magnetic order in half, and typically differed by a factor of two in the rest."}, "notes": ["The remaining notes are on the crystal's structure and ground state.", "r²SCAN+rVV10 can give a metal moments that are too large, or that the real one lacks, and can choose the wrong order."], "caution": "The crystal's structure or ground state is in some doubt; see the notes after the results.", "structure": {"origin_choice": 2, "cell": {"a": 4.048, "c": 7.217}, "sites": [["La", "2c", 0.25, 0.25, 0.3099], ["Co", "2a", 0.75, 0.25, 0], ["Si", "2c", 0.25, 0.25, 0.8405]], "relaxed_in": "r²SCAN+rVV10", "starting_structure": "a calculated one from the Materials Project"}, "values": {"log_moment_slope_with_log_volume": 0.77, "hydrostatic_bulk_modulus_GPa": 51.7}, "ground_state": {"method": "r²SCAN+rVV10", "program": "dft", "energy_above_hull_meV_per_atom": 0, "magnetic_order": "antiferromagnetic", "kind_of_order_is_decided_in_this_method": false}, "notes_on_the_results": {"notes": ["With 2% less and more volume (steps of 0.02 in ln V), and the shape and atoms relaxed, in the same magnetic order, the pressure changes by +1.13 and −0.93 GPa, which is a bulk modulus of 51.7 GPa. Each 1% of volume changes a by 0.11% and c by 0.79%.", "The integral of the spin density's size, which is 0.34 μB per atom, changes by −1.38% when squeezed and by +1.69% when stretched, so d ln m/d ln V is 0.77.", "The remaining notes are on the crystal's structure and ground state.", "Learned potentials relaxed some other structures of this formula and put them higher, and DFT didn't calculate them, so one may still be lower.", "The magnetic order is undecided, since the lowest states are too close to rank with confidence.", "In its magnetic order, a distortion strains the crystal by up to 1.0%, which is averaged out in the structure that is given."]}, "run_times": {"this_property": ["r²SCAN+rVV10 relaxation in a fixed cell, 8 runs (12 atoms, 360 k-points, spin-polarised): from 64 s to 1.8 min (both of those: 4 steps) on 16 vCPUs, summing to 12 min."]}}